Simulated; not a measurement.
{"formula": "C16H9N3O2", "space_group": "Cc", "property": "Bader charges", "method": {"name": "r²SCAN+rVV10, with Bader's analysis of the density", "program": "our DFT code", "known_error": "In our tests on over 100 crystals, our DFT code's and VASP's mean charges of an element differed by 0.01 e in the median, and by about 0.3 e at most, in perchlorates, where our DFT code's match a calculation with all the electrons."}, "notes": ["Sites are numbered by element in the order of the structure's list, and are given only where an element's atoms differ by 0.05 e or more.", "A Bader charge is not an oxidation state: in a salt it's usually smaller, and in an alloy it also counts how the atoms share the space.", "Our own script averages the atoms' charges, and gives any maximum of the density on a bond between two like atoms of a non-metal or metalloid to those atoms.", "The remaining notes are on the crystal's structure and ground state.", "In a crystal of molecules, the gap in r²SCAN+rVV10 was typically 35 to 45% narrower than by G₀W₀ in our tests."], "structure": {"cell": {"a": 23.743, "b": 6.19, "c": 8.066, "beta": 94.73}, "sites": [["C", "4a", 0, 0.0816, 0], ["C", "4a", 0.0196, 0.3989, 0.8366], ["C", "4a", 0.037, 0.2381, 0.9496], ["C", "4a", 0.1437, 0.2505, 0.9539], ["C", "4a", 0.1579, 0.2652, 0.7803], ["C", "4a", 0.1834, 0.2359, 0.0886], ["C", "4a", 0.2199, 0.2592, 0.7626], ["C", "4a", 0.2382, 0.2656, 0.6027], ["C", "4a", 0.2443, 0.2379, 0.0742], ["C", "4a", 0.2603, 0.2458, 0.9005], ["C", "4a", 0.2955, 0.2632, 0.5799], ["C", "4a", 0.3176, 0.2404, 0.8754], ["C", "4a", 0.3352, 0.2517, 0.7161], ["C", "4a", 0.4258, 0.2545, 0.3189], ["C", "4a", 0.4441, 0.4124, 0.4341], ["C", "4a", 0.4638, 0.1002, 0.27], ["H", "4a", 0.0152, 0.0422, 0.5875], ["H", "4a", 0.0491, 0.4782, 0.3031], ["H", "4a", 0.207, 0.2707, 0.4963], ["H", "4a", 0.3085, 0.2686, 0.4546], ["H", "4a", 0.3475, 0.2263, 0.9839], ["H", "4a", 0.3799, 0.2511, 0.6978], ["H", "4a", 0.382, 0.2517, 0.2682], ["H", "4a", 0.4148, 0.4673, 0.973], ["H", "4a", 0.4503, 0.0227, 0.6795], ["O", "4a", 0.1228, 0.2799, 0.6615], ["O", "4a", 0.279, 0.2332, 0.1946], ["N", "4a", 0.0936, 0.2354, 0.0221], ["N", "4a", 0.1027, 0.2133, 0.1897], ["N", "4a", 0.1568, 0.2147, 0.2295]], "relaxed_in": "r²SCAN+rVV10", "starting_structure": "a measured one from the Crystallography Open Database"}, "values": {"mean_charges_e": {"C": 0.19, "H": 0.09, "O": -1.16, "N": -0.52}, "charges_of_unlike_sites_e": {"C1": 0.0, "C2": 0.0, "C3": 0.32, "C4": 0.42, "C5": 1.1, "C6": 0.49, "C7": -0.04, "C8": -0.04, "C9": 1.06, "C10": -0.03, "C11": -0.02, "C12": -0.02, "C13": -0.02, "C14": -0.05, "C15": -0.04, "C16": -0.03, "H1": 0.11, "H2": 0.12, "H3": 0.13, "H4": 0.11, "H5": 0.07, "H6": 0.05, "H7": 0.08, "H8": 0.05, "H9": 0.05, "N1": -0.89, "N2": -0.06, "N3": -0.61}, "mean_basin_volumes_Å3": {"C": 10.1, "H": 6.3, "O": 17.2, "N": 12.5}}, "ground_state": {"method": "r²SCAN+rVV10", "program": "our DFT code", "energy_above_hull_meV_per_atom": 298, "magnetic_order": "none"}, "notes_on_the_results": {"notes": ["The remaining notes are on the crystal's structure and ground state.", "Its volume ends 7% smaller than in the measured structure from which it began. The calculation leaves out thermal and zero-point expansion."]}, "run_times": {"this_property": ["Our DFT code, r²SCAN+rVV10 single point with Bader charges (60 atoms, 72 k-points): 68 s on 16 vCPUs (Intel Xeon)."]}}